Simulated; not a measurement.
{"formula": "SrIr2Zn9", "space_group": "I4_1/amd", "property": "relaxed structure and formation energy", "method": {"name": "r²SCAN", "program": "dft", "known_error": "On alloys and other crystals with few anions or none in our tests, it missed measured formation enthalpies by 0.05 eV per atom and volumes by 1.5% on average. Its competing phases and elements may have used any of our builds. Put on one zero, their energies agreed within 0.13 meV per atom in nine of ten, but about one magnetic run in fifty ended in another state."}, "notes": ["A learned potential took the relaxation's first steps, and DFT finished it. No distortion of lower symmetry was looked for, except any that an order of spins or orbitals brings, so the crystal may be unstable against one.", "The values with spin–orbit coupling rest on a further run, with no atom moved. All the others leave it out.", "The hull is built from a list of measured and predicted phases of these elements, in the same method. Most of those were relaxed by a learned potential and then loosely by DFT, which in a few left the potential's cell as it was.", "In our tests the cohesive energies of 22 transition metals missed by 0.4 eV per atom on average, and a compound carries its elements' errors in proportion.", "The states at the Fermi level are averaged over about 0.1 eV.", "A label such as Zn1 counts that element's sites, in the structure's order.", "The formation energy is relative to fcc Sr (ferromagnetic in r²SCAN, unlike the real metal; the moments lower that metal by about 8 meV per Sr atom), fcc Ir and hcp Zn.", "Our list of phases has no other structure of this formula, so none was compared."], "values": {"formation_energy_eV_per_atom": -0.301, "energy_above_hull_meV_per_atom": 0, "cohesive_energy_eV_per_atom": 2.74, "band_gap_eV": 0.0, "states_at_fermi_level_per_eV_per_atom": 0.37, "unenhanced_sommerfeld_coefficient_mJ_per_K2_per_mol_of_atoms": 0.87, "density_g_per_cm3": 9.12, "volume_Å3_per_atom": 16.09, "magnetic_order": "none", "formation_energy_with_spin_orbit_eV_per_atom": -0.295, "band_gap_with_spin_orbit_eV": 0.0, "states_at_fermi_level_with_spin_orbit_per_eV_per_atom": 0.4, "dimensions_of_bonding": 3, "is_polar": false, "nearest_neighbours_Å": {"Ir–Zn": 2.57, "Sr–Zn": 3.35}, "neighbours": {"Sr": "18 Zn (8 at 3.35, 8 at 3.37 and 2 at 3.47 Å) and 4 Ir at 3.71 Å", "Ir": "10 Zn (4 at 2.57, 4 at 2.61 and 2 at 2.78 Å) and 2 Sr at 3.71 Å", "Zn1": "4 Ir at 2.78 Å, 8 Zn at 2.87 Å and 2 Sr at 3.47 Å", "Zn2": "2 Ir at 2.57 and 2.61 Å, 8 Zn at 2.60 to 2.91 Å and 2 Sr at 3.35 and 3.37 Å"}, "lowest_mixture_of_other_formulas": [{"formula": "Sr4Zn51", "space_group": "R-3", "share_of_atoms": 0.358, "formation_energy_eV_per_atom": -0.219, "structure_is_from": "the Materials Project"}, {"formula": "Ir4Zn9", "space_group": "I4/mmm", "share_of_atoms": 0.355, "formation_energy_eV_per_atom": -0.305, "structure_is_from": "our own calculations"}, {"formula": "SrIrZn3", "space_group": "P4/nmm", "share_of_atoms": 0.286, "formation_energy_eV_per_atom": -0.379, "structure_is_from": "OQMD"}], "energy_above_that_mixture_meV_per_atom": -6}, "structure": {"origin_choice": 2, "cell": {"a": 10.55, "c": 6.94}, "sites": [["Sr", "4a", 0, 0.75, 0.125], ["Ir", "8d", 0, 0, 0.5], ["Zn", "4b", 0, 0.25, 0.375], ["Zn", "32i", 0.123, 0.0416, 0.1869]], "relaxed_in": "r²SCAN", "before_relaxation": {"source": "a calculated one from the Alexandria database", "space_group": "I4_1/amd", "origin_choice": 2, "cell": {"a": 10.672, "c": 7.045}, "sites": [["Sr", "4a", 0, 0.75, 0.125], ["Ir", "8d", 0, 0, 0.5], ["Zn", "4b", 0, 0.25, 0.375], ["Zn", "32i", 0.1226, 0.0419, 0.1867]]}}, "notes_on_the_results": {"notes": ["The relaxed crystal is itself among the listed phases, one from Alexandria.", "No lower state came from starting with parallel or opposed spins."]}, "run_times": {"relaxation_and_ground_state": ["The learned potential PET-MAD, first guess at the structure, which DFT may not use (24 atoms): 14 s on 4 vCPUs (AMD EPYC).", "r²SCAN single point, 2 runs (24 atoms): 29 s (96 k-points, light settings) and 39 s (32 k-points, spin-polarised) on 4 vCPUs (Intel Xeon).", "r²SCAN single point, 9 runs: from 12 s (24 atoms, 96 k-points, spin-polarised, light settings) to 86 s (48 atoms, 48 k-points, spin-polarised, light settings) on 16 vCPUs (Intel Xeon), summing to 6.0 min.", "r²SCAN relaxation (24 atoms, 96 k-points, 5 steps): 21 s on 16 vCPUs (Intel Xeon).", "r²SCAN single point with band energies (24 atoms, 160 k-points, bands at 81 k-points): 44 s on 16 vCPUs (Intel Xeon).", "r²SCAN single point with density of states (24 atoms, 45 k-points, 360-point k-mesh for the density of states): 17 s on 16 vCPUs (Intel Xeon).", "r²SCAN+SOC single point with density of states (24 atoms, 45 k-points, 360-point k-mesh for the density of states): 28 s on 16 vCPUs (AMD EPYC).", "Together these used 2.2 vCPU-hours."]}}